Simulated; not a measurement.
{"formula": "K4CrCl6", "space_group": "P4/mnc", "property": "a calculation that gave no result", "of": {"calculation": "magnetocrystalline anisotropy", "settings": {"functional": "r2SCAN", "self-consistent": false}}, "method": {"name": "magnetocrystalline anisotropy, for the crystal as relaxed in r²SCAN+U+rVV10 (U = 1 eV on Cr)", "program": "dft"}, "notes": ["The remaining notes are on the crystal's structure and ground state.", "In our tests on five chlorides and bromides, the gap in r²SCAN with a U was up to 1.5 eV too narrow.", "r²SCAN+U+rVV10 can choose the wrong magnetic order, or give one to a crystal that really has none."], "caution": "The crystal's structure or ground state is in some doubt; see the notes after the results.", "structure": {"cell": {"a": 8.281, "c": 8.511}, "sites": [["K", "8g", 0.1578, 0.6578, 0.25], ["Cr", "2a", 0, 0, 0], ["Cl", "4e", 0, 0, 0.2787], ["Cl", "8h", 0.1111, 0.3024, 0]], "relaxed_in": "r²SCAN+U+rVV10 (U = 1 eV on Cr)", "starting_structure": "a calculated one from the Alexandria database"}, "ground_state": {"method": "r²SCAN+U+rVV10", "program": "dft", "energy_above_hull_meV_per_atom": 18, "magnetic_order": "antiferromagnetic", "kind_of_order_is_decided_in_this_method": false}, "notes_on_the_results": {"notes": ["The anisotropy is not settled, since the spins' response to spin–orbit coupling comes out unstable in second variation. Self-consistent runs, which don't need that response, weren't made. An unstable response may be the method's fault, or the calculated collinear order may be no minimum.", "The remaining notes are on the crystal's structure and ground state.", "The magnetic order is undecided, since the lowest states are too close to rank with confidence. The spins lie 7.2 Å or more apart and hardly couple, so they would be paramagnetic at all but the lowest temperatures.", "The gap depends on the order: in r²SCAN+U+rVV10 and on the same k-points, another state, with a net moment of 4.0 μB per formula unit, has a gap that is 0.08 eV narrower."]}, "run_times": {"this_calculation": ["r²SCAN single point with force-theorem magnetic anisotropy, stopped by an error, 3 runs (22 atoms, 3×3×3 k-mesh, spin-polarised): 33 to 57 s each on 16 vCPUs, summing to 2.1 min.", "r²SCAN single point (22 atoms, 3×3×3 k-mesh, spin-polarised): 65 s on 4 vCPUs (Intel Xeon).", "pymatgen, Ewald sums of magnetic dipoles: 1 s on 4 vCPUs (AMD EPYC).", "Together these used 39 vCPU-minutes."]}}